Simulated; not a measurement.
{"title": "A matched pair for the selective deposition of Y₂O₃: Y(MeCp)₃, with aniline as the inhibitor, on TiN(100) and on Si₃N₄", "precursor": "Y(MeCp)₃ [tris(methylcyclopentadienyl)yttrium]", "inhibitor": "aniline", "co-reactant": "H₂O [water]", "series": ["Selective deposition: each precursor, after aniline, on two surfaces. The first is bare TiN(100), and the second is amorphous Si₃N₄ with 4.3 NH₂ and 4.3 NH per nm²"], "method": "Plane-wave PAW DFT, on periodic slabs. Learned potentials quenched any glass and proposed the poses and paths, and r²SCAN+rVV10 refined the lowest, so it gives the structures, bond lengths and charges. The other functionals' energies are single points on those structures, with hybrids only where the slab has a gap. A lower pose or path may exist, and only a few sorts of first reaction were searched. On a layer those were up to three sorts at what is left of the surface, and one attack on the inhibitor.", "known_errors": "Such calculations failed our test of whether they predict a measured selectivity. A kinetic rule, which we fixed beforehand, turned their energies into a call of growth on one surface, on the other, or with no selectivity. It was right for 22 of 50 published cases (44%), where always saying “no selectivity” is right for 25. Of the 25 selective cases it got 6 and had 3 backwards, and it called 9 of the other 25 selective. Where all the functionals agreed it was right for 19 of 38. On 24 further cases it got 11, as does that same guess. This tests the slabs, the energies and that rule together, and says nothing of any one energy's accuracy. The simpler comparisons of rates that are given here weren't tested themselves, and neither they nor the methods' agreement should be read as a forecast of whether or where a film grows. Each surface is one small, ideal patch, which is taken to stay as it is. A rate is that of the most reactive site that was found, however scarce, so a face with few such sites can seem as reactive as one with many. Steps, grain boundaries, dirt, later reactions, the precursor's decomposition in the gas and the growth of nuclei are left out, so a ratio of first steps' rates isn't a film's selectivity. This method's transition states missed our check against measurements: r²SCAN+rVV10 put 18 of 19, mostly of small molecules on silicon and metals, lower against the gas than experiments do, and was off by 0.38 eV on average (76% of their mean size, or 3.7 decades in a rate at 250 °C), and rev-vdW-DF2 by 0.30 eV (59%). A second check judged r²SCAN+rVV10's mean errors by pass marks that we fixed beforehand. Its measurements are mostly of small molecules, and its desorptions mostly of weakly bound ones, near 200 K. The 55 free-energy barriers to desorption from metals were 22% off, mostly too high, which passes, but is no better than guessing one value for all (rev-vdW-DF2 was 30% off, mostly too low, and misses). Without Au and Ag r²SCAN+rVV10's error is 32%, which would miss. The 31 on bare oxides and graphite were 18% off, which passes (rev-vdW-DF2 was 29% off, and misses). The 20 prefactors of desorption were 1.5 decades off, mostly too high, which only just passes, but is no better than guessing one value for all. The 16 free-energy barriers to a first reaction on metals were 26% off, mostly too low, which misses (rev-vdW-DF2 was 26% off, mostly too low, and misses). The 14 free-energy barriers to a layer's decomposition on metals were 51% off, mostly too high, which misses, and is no better than guessing one value for all (rev-vdW-DF2 was 50% off, and misses). The worst was four times too high, in a perfect layer that left its fragments no free site, and 3 more layers gave no value. The 10 chances that a precursor reacts at a collision were 4.2 decades off, too high in 8, which misses, and is no better than guessing one value for all (rev-vdW-DF2 was 4.0 decades off, too high in 8, and misses). About half of those references are our estimates from the dose that saturates a face, whereas the calculation is for its best site. The 12 chances that H₂ or CH₄ reacts at a collision with a metal were 1.6 decades off, too high in 12, which passes (rev-vdW-DF2 was 1.0 decades off, too high in 10, and passes). The 43 full layers' densities were 27% off, which misses. On metals the outcome was right for 42 of 43 molecules that react on heating, and 18 of 27 that leave whole, which misses. Another 5 of its slowest cases hadn't ended. No rate was checked for a precursor of Mo, Ru or Hf, on a native oxide, or for any precursor on a layer. The Si₃N₄ slab isn't in its lowest form. The values here count from the slab as it was prepared, unless they say otherwise.", "definitions": "Energies are electronic ones, in eV, with no zero-point term. A binding energy, a top and a reaction energy count from the surface and the molecule apart, and are negative where they lie lower. A reaction's top is its highest saddle, or what stands in for one, and its products may lie higher still. Its barrier is that top above the whole molecule's bound state, as it's given. No barrier was searched between that state and the gas or a path's start, so the desorption barrier is taken as the binding's size. A reaction's values are those of the site where its path was followed, and its product may lie lower at another. A table of the fastest reaction's rates takes each method's own fastest at each temperature. But on a layer each reaction's way in from the gas was followed too, and gives the top where it's the harder step. A layer's loss counts from the intact layer, with any co-reactant apart. It's that of one of the better-held molecules, so a weaker one may go sooner, and the last ones later. A method that has no value for it is given r²SCAN+rVV10's in the fates. Those and the uptakes are a freshly dosed layer's, before any co-reactant. A star marks what is bound to the surface, and ·H a molecule or ligand that has taken up a hydrogen.", "rates": {"about": "Rates are by transition-state theory, from each named method's energies on r²SCAN+rVV10's structures, with a value for each temperature. The spread is the range of the methods' logarithms. rev-vdW-DF2 and optB88-vdW are close kin, so their agreement shows little. Gases are ideal, with their translation, rigid rotation, symmetry number and spin. Calculated vibrations are r²SCAN+rVV10's harmonic ones, of the whole molecule and of the surface's light atoms that it engages. A small imaginary one counts as real, and any under 50 cm⁻¹ is raised to that. Estimated vibrations come from a rule of ours, which turns a gas's rigid motions into soft vibrations and is fitted to calculated ones, so their prefactors are only typical ones. On 919 calculated states, most of them outside that fit, it misses the free energy's thermal part by 12% on average (about 13-fold in a rate at 280 °C), and by far more with bulky ligands, so it's shifted to match a like calculated state where there is one. For a bulky precursor that is bonded or reacting on an insulator's layer, that shift instead comes from fits of ours to how tightly its structure is held, made on about 4,000 calculated states. With each face left out in turn, they miss those states' thermal part by 5% on average (about threefold in a rate at 250 °C). They're less sure in the most crowded states, and at a top that is no saddle. On a conductor's layer the same fits are used, and are less sure, since they were made on insulators. They're corrected there by half of their mean miss on the clean face, for that precursor or else for others. Every site is taken to cover 0.2 nm², to match the calculated one, to ignore its neighbours and to trap each molecule that strikes it while it's empty. Desorption follows from that by detailed balance. “At once” marks a constant over kT/h, about 10¹³ s⁻¹, where this theory fails and no spread is given. A reaction's rate is how fast an unreacted site is converted for good, if that were its only reaction. A product can fall back until its by-product leaves, or until a further step uses it up, which is assumed to take a second. Only the time that a site spends unreacted is counted, so a rate can exceed that step's. A layer's group that leaves as a molecule counts as lost only once it's in the gas. An H atom that splits off an arriving molecule on a metal is assumed not to return. The rate includes the wait for a molecule, so it can't exceed the collisions, and methods that all reach that limit may still differ on the barrier. Tunnelling, other conformers and a weakly bound molecule's free gliding are left out, so the spread isn't the whole error. These are single steps on an ideal face, and not rates of growth.", "celsius": [150, 250, 350], "pressures_Pa": {"precursor": 10, "inhibitor": 100, "co-reactant": 100}}, "surfaces": {"TiN(100)": {"is": "bare TiN(100)", "work_function_eV": {"r²SCAN+rVV10": 2.79}}, "Si₃N₄": {"is": "amorphous Si₃N₄ with 4.3 NH₂ and 4.3 NH per nm²", "note": "This is one patch of 1.2 nm² of one glass, whose sites differ from each other and from other patches'. Its top has tetrahedra that share an edge, which may be unusually reactive.", "its_form_here": "These are the values of another form of the surface, 0.02 eV below the prepared one in r²SCAN+rVV10, to which it relaxed once a molecule was taken off.", "slab's_band_edges_from_the_vacuum_eV": {"r²SCAN+rVV10": {"highest_filled": -4.76, "lowest_empty": -0.85}, "HSE06-D3(BJ)": {"highest_filled": -5.39, "lowest_empty": -0.78}}}}, "precursor_on_the_clean_surfaces": {"TiN(100)": {"whole_molecule": {"held_by": "no bond or hydrogen bond, going by distances", "shortest_distances_Å": {"its C to the face's Ti": 2.69}, "its_most_stretched_bond": "Y–C, by 3%", "bader_charge_of_the_bound_molecule_e": -0.08, "binding_energy_eV": {"r²SCAN+rVV10": -1.13, "rev-vdW-DF2": -0.92, "optB88-vdW": -1.16, "spread": "0.24 eV (21%)"}, "vibrations": "calculated", "desorption": {"log10_prefactor_per_second_at_250_C": 18.0, "log10_rate_constant_per_second": {"r²SCAN+rVV10": [5.5, 7.9, 9.5], "rev-vdW-DF2": [8.0, 10.0, 11.2], "optB88-vdW": [7.6, 9.2]}}}, "fastest_reaction_by_r²SCAN+rVV10_at_250_C": {"equation": "Y(MeCp)₃ → C₁₈H₂₀Y* + H*, by C–H scission, on the face's metal atoms", "doubts": ["Some of these results are doubtful; see the notes after them."], "sort": "scission of one of its C–H bonds on the face's metal atoms", "lengths_at_its_top_Å": {"C–H, parting": 1.46}, "bader_charge_of_the_gas's_atoms_at_its_end_e": -1.18, "reaction_energy_eV": {"r²SCAN+rVV10": -1.3, "rev-vdW-DF2": -0.81, "optB88-vdW": -1.23, "spread": "0.49 eV (38%)"}, "vibrations": "calculated", "log10_prefactor_per_second_at_250_C": 13.1, "notes_on_the_results": {"doubts": ["By r²SCAN+rVV10 at 250 °C its H could return within a second, so its rate holds only if that H is carried off."]}}, "other_reactions": [{"equation": "Y(MeCp)₃ → Y(MeCp)₂* + MeCp*", "doubts": ["Some of these results are doubtful; see the notes after them."], "r²SCAN+rVV10": {"reaction_energy_eV": -1.44}, "notes_on_the_results": {"doubts": ["At 250 °C its product mostly falls back.", "One of its bonds parts where no saddle was located, so its saddle is that of another stage.", "On its path the molecule comes near its periodic image, so the values include that contact."]}}, {"equation": "Y(MeCp)₃ → C₁₈H₂₀Y* + H*, by C–H scission, with the H going to the face's N", "r²SCAN+rVV10": {"reaction_energy_eV": -0.34}, "notes_on_the_results": {"doubts": ["At 250 °C its product mostly falls back."]}}]}, "Si₃N₄": {"whole_molecule": {"held_by": "1 bond between its Y and the face's N", "shortest_distances_Å": {"its Y to the face's N": 2.56}, "its_most_stretched_bond": "Y–C, by 5%", "bader_charge_of_the_bound_molecule_e": -0.04, "binding_energy_eV": {"r²SCAN+rVV10": -1.46, "rev-vdW-DF2": -1.32, "optB88-vdW": -1.72, "HSE06-D3(BJ)": -1.6, "ωB97M-V": -1.63, "spread": "0.40 eV (27%)"}, "vibrations": "calculated", "desorption": {"log10_prefactor_per_second_at_250_C": 19.4, "log10_rate_constant_per_second": {"r²SCAN+rVV10": [3.3, 6.4, 8.5], "rev-vdW-DF2": [5.0, 7.7, 9.6], "optB88-vdW": [0.2, 6.3], "HSE06-D3(BJ)": [1.7, 7.4], "ωB97M-V": [1.3, 4.8, 7.1]}}}, "fastest_reaction_by_r²SCAN+rVV10_at_250_C": {"equation": "N–H* + Y(MeCp)₃ → N–Y(MeCp)₂* + MeCpH", "sort": "exchange of its MeCp with the face's N–H", "lengths_at_its_top_Å": {"N–H, parting": 1.52, "H–C, forming": 1.3, "Y–N, forming": 2.36}, "reaction_energy_with_the_by_product_in_the_gas_eV": {"r²SCAN+rVV10": 0.09, "rev-vdW-DF2": 0.07, "optB88-vdW": -0.18, "HSE06-D3(BJ)": -0.16, "ωB97M-V": -0.02, "spread": "0.27 eV"}, "the_same_with_the_product_settled_to_a_lower_form_which_the_rates_do_not_use_eV": {"r²SCAN+rVV10": -0.02, "rev-vdW-DF2": -0.02, "optB88-vdW": -0.3, "HSE06-D3(BJ)": -0.25, "ωB97M-V": -0.15, "spread": "0.28 eV"}, "desorption_barrier_of_the_by_product_eV": {"r²SCAN+rVV10": 0.86, "rev-vdW-DF2": 0.77, "optB88-vdW": 0.97, "HSE06-D3(BJ)": 0.8, "ωB97M-V": 0.89, "spread": "0.20 eV (23%)"}, "vibrations": "calculated", "log10_prefactor_per_second_at_250_C": 13.1}}}, "inhibitor_on_the_clean_surfaces": {"TiN(100)": {"whole_molecule": {"held_by": "1 bond between its N and the face's Ti", "shortest_distances_Å": {"its N to the face's Ti": 2.37}, "bader_charge_of_the_bound_molecule_e": -0.05, "binding_energy_eV": {"r²SCAN+rVV10": -1.35, "rev-vdW-DF2": -1.16, "optB88-vdW": -1.31, "spread": "0.19 eV (14%)"}, "vibrations": "calculated", "desorption": {"log10_prefactor_per_second_at_250_C": 17.6, "log10_rate_constant_per_second": {"r²SCAN+rVV10": [2.8, 5.7, 7.6], "rev-vdW-DF2": [5.0, 7.5, 9.1], "optB88-vdW": [3.2, 6.0, 7.9], "spread": [2.2, 1.8, 1.5]}}}, "fastest_reaction_by_r²SCAN+rVV10_at_250_C": {"equation": "aniline → NHPh* + H*, by N–H scission, with the H going to the face's N", "doubts": ["Some of these results are doubtful; see the notes after them."], "sort": "scission of its N–H bond at the face's N", "lengths_at_its_top_Å": {"N–H, parting": 1.37, "H–N, forming": 1.25}, "bader_charge_of_the_gas's_atoms_at_its_end_e": -0.31, "vibrations": "calculated and estimated", "log10_prefactor_per_second_at_250_C": 12.7, "notes_on_the_results": {"doubts": ["By r²SCAN+rVV10 at 250 °C its H could return within a second, so its rate holds only if that H is carried off."]}}, "other_reactions": [{"equation": "aniline → C₆H₆N* + H*, by C–H scission, on the face's metal atoms", "doubts": ["Some of these results are doubtful; see the notes after them."], "notes_on_the_results": {"doubts": ["Its reaction energy is that of a lower form of the product, to which no way was calculated."]}}, {"equation": "aniline → C₆H₆N* + H*, by C–H scission, with the H going to the face's N", "notes_on_the_results": {"doubts": ["At 250 °C its product mostly falls back."]}}]}, "Si₃N₄": {"whole_molecule": {"held_by": "1 hydrogen bond between its H and the face's N", "shortest_distances_Å": {"its H to the face's N": 2.11}, "bader_charge_of_the_bound_molecule_e": -0.02, "binding_energy_eV": {"r²SCAN+rVV10": -0.89, "rev-vdW-DF2": -0.82, "optB88-vdW": -0.97, "HSE06-D3(BJ)": -0.98, "ωB97M-V": -0.91, "spread": "0.16 eV (18%)"}, "vibrations": "calculated", "desorption": {"log10_prefactor_per_second_at_250_C": 17.1, "log10_rate_constant_per_second": {"r²SCAN+rVV10": [7.8, 9.6, 10.8], "rev-vdW-DF2": [8.7, 10.3, 11.4], "optB88-vdW": [6.8, 8.8, 10.1], "HSE06-D3(BJ)": [6.8, 8.8, 10.1], "ωB97M-V": [7.6, 9.4, 10.7], "spread": [1.9, 1.5, 1.3]}}}, "fastest_reaction_by_r²SCAN+rVV10_at_250_C": {"equation": "aniline → NHPh* + H*, by N–H scission, opening one of the face's Si–N bonds", "sort": "scission of its N–H bond", "lengths_at_its_top_Å": {"N–H, parting": 1.36, "N–Si, parting": 1.89, "H–N, forming": 1.26, "N–Si, forming": 2.05}, "bader_charge_of_the_gas's_atoms_at_its_end_e": -0.46, "vibrations": "calculated", "log10_prefactor_per_second_at_250_C": 11.9}, "other_reactions": [{"equation": "NH₂* + aniline → NHPh* + NH₃", "r²SCAN+rVV10": {"reaction_energy_with_the_by_product_in_the_gas_eV": -0.27}}]}}, "inhibitor_layers": {"TiN(100)": {"form": "a layer of C₆H₆N from aniline, held by N–Ti bonds (aniline → C₆H₆N* + ½ H₂)", "doubts": ["Some of these results are doubtful; see the notes after them."], "molecules_in_the_cell": 8, "height_Å": 6.5, "bonds_to_the_face": {"N–Ti": {"for_each_molecule": 1.0, "mean_Å": 1.97}}, "share_of_the_face_hidden_from_above": 0.92, "widest_opening_from_above_Å": 0.9, "widest_opening_with_one_missing_Å": 2.0, "energy_of_adding_the_first_eV": {"r²SCAN+rVV10": -1.27, "rev-vdW-DF2": -0.99, "optB88-vdW": -1.19, "spread": "0.28 eV (22%)"}, "loss_by_H₂O": {"equation": "C₆H₆N* + H₂O → aniline + OH*", "note": "In r²SCAN+rVV10 its top is crossed far faster than this, and the rate is set by the escape of what leaves.", "reaction_energy_with_the_by_product_adsorbed_eV": {"r²SCAN+rVV10": -1.43, "rev-vdW-DF2": -1.23, "optB88-vdW": -1.3, "spread": "0.20 eV (14%)"}, "reaction_energy_with_the_by_product_in_the_gas_eV": {"r²SCAN+rVV10": 0.3, "rev-vdW-DF2": 0.34, "optB88-vdW": 0.52, "spread": "0.22 eV (73%)"}, "the_same_with_the_product_settled_to_a_lower_form_which_the_rates_do_not_use_eV": {"r²SCAN+rVV10": 0.02, "rev-vdW-DF2": 0.1, "optB88-vdW": 0.26, "spread": "0.24 eV"}, "vibrations": "calculated"}, "notes_on_the_results": {"doubts": ["The program warned of the cell with 4 molecules (density in vacuum).", "The program warned of the cell with 5 molecules (density in vacuum).", "The program warned of the cell with 6 molecules (density in vacuum).", "The program warned of the cell with 7 molecules (density in vacuum).", "The program warned of the cell with 8 molecules (density in vacuum).", "The program warned of the cell with 9 molecules (density in vacuum).", "The program warned of the layer with a hole (density in vacuum)."]}}, "Si₃N₄": {"no_layer": "No layer was built, since by r²SCAN+rVV10 the whole molecule leaves within a second even at 100 °C, and no reaction that was found would leave a lasting product within an hour at 1 kPa and up to 400 °C."}}, "precursor_on_a_full_layer": {"TiN(100)": {"cell": "1.78 nm², with 264 atoms in the slab and its layer, 2×2 k-points and a cutoff of 510 eV", "not_searched": ["The clean face's reaction Y(MeCp)₃ → C₁₈H₂₀Y* + H*, by C–H scission, with the H going to the face's N wasn't searched here."], "whole_molecule": {"held_by": "no bond or hydrogen bond, going by distances", "shortest_distances_Å": {"its C to an inhibitor's H": 2.52}, "height_of_its_Y_above_the_undisturbed_layer's_highest_heavy_atom_Å": 4.6, "bader_charge_of_the_bound_molecule_e": -0.01, "binding_energy_eV": {"r²SCAN+rVV10": -0.55, "rev-vdW-DF2": -0.47, "optB88-vdW": -0.76, "spread": "0.29 eV (53%)"}, "vibrations": "estimated", "desorption": {"log10_rate_constant_per_second": {"r²SCAN+rVV10": [12.9, "at once", "at once"], "rev-vdW-DF2": ["at once", "at once", "at once"], "optB88-vdW": [10.5, 12.0, 13.0]}}}}}, "precursor_on_a_layer_with_one_molecule_missing": {"TiN(100)": {"cell": "1.78 nm², with 251 atoms in the slab and its layer, 2×2 k-points and a cutoff of 510 eV", "not_searched": ["The clean face's reaction Y(MeCp)₃ → C₁₈H₂₀Y* + H*, by C–H scission, with the H going to the face's N wasn't searched here."], "whole_molecule": {"held_by": "no bond or hydrogen bond, going by distances", "shortest_distances_Å": {"its H to an inhibitor's H": 2.16}, "height_of_its_Y_above_the_undisturbed_layer's_highest_heavy_atom_Å": 2.6, "bader_charge_of_the_bound_molecule_e": -0.01, "binding_energy_eV": {"r²SCAN+rVV10": -0.81, "rev-vdW-DF2": -0.66, "optB88-vdW": -1.03, "spread": "0.37 eV (46%)"}, "vibrations": "estimated", "desorption": {"log10_prefactor_per_second_at_250_C": 18.2, "log10_rate_constant_per_second": {"r²SCAN+rVV10": [9.9, 11.5, 12.6], "rev-vdW-DF2": [11.7, 12.9, "at once"], "optB88-vdW": [7.3, 9.4, 10.8], "spread": [null]}}}, "fastest_reaction_by_r²SCAN+rVV10_at_250_C": {"equation": "Y(MeCp)₃ → C₁₈H₂₀Y* + H*, by C–H scission, with the H going to an inhibitor's N", "doubts": ["Some of these results are doubtful; see the notes after them."], "sort": "scission of one of its C–H bonds at an inhibitor's N", "reaction_energy_eV": {"r²SCAN+rVV10": 0.78, "rev-vdW-DF2": 1.1, "optB88-vdW": 0.7, "spread": "0.40 eV (51%)"}, "vibrations": "estimated", "notes_on_the_results": {"doubts": ["Its energy rises all the way to its products, with no transition state. By r²SCAN+rVV10 at 250 °C its product mostly falls back, so its rate rests on the assumed further step, and would be higher if that is quicker."]}}}}, "comparison": {"about": "These are calculated steps on ideal slabs, and no forecast of whether or where a film grows, even where the methods agree. A rule that we built on such steps called 22 of 50 published cases of selective deposition rightly (44%), where always saying “no selectivity” gets 25. What follows comes from the same states as the rates above. The precursor's uptake is how often an empty site gains it for at least a second. Where the bound molecule stays that long, every collision is assumed to count, less any that a calculated saddle before that state turns back. Otherwise it's the collisions times the chance of its likeliest reaction that leaves its central atom there. It has a range where a product can fall back or carry that atom off, or where the whole molecule, if it ignored its neighbours, would fill most sites but leaves within a second, as the further step that uses that state up takes a second or no time. Where r²SCAN+rVV10 has a by-product leave within that second, its calculated exit is the further step, and gives no range. By our own criterion the inhibitor stays where a lone molecule takes the layer's form within 100 s at 100 Pa, and then can't return to the gas within a second. A form that loses an H to a metal, or an acidic one to a bare metallic nitride's N or a metal's adsorbed O (whose hop to the metal is assumed), stays instead unless it's over 0.2 eV uphill in free energy, with that H adsorbed or gone as H₂ at 0.1 Pa, and always where we lack the H's energy. The layer is then taken to be complete, unless heat removes one of its molecules, or takes one over the top of a scission on a metal (other than a β hydrogen's), within a second, which may only thin it, and the precursor then has no rate. Nor has it where a form that wouldn't last crosses such a top, or loses one of two fragments other than H, sooner than it returns to the gas. Otherwise, where no form stays the surface is taken to be clean, though a few molecules may still break there, and where only another form does, whose layer wasn't calculated, the precursor has no rate. A layer is full by our own cut-off on what a further molecule gains, and a missing molecule's site is as it was before the inhibitor came. Further bonds, cross-links and reactions of a molecule's leftover ligands are left out, and only a few sorts of loss were searched. A form that has given off a by-product is assumed not to return, though on a hydroxylated oxide it might, by taking a neighbouring OH's proton.", "the_inhibitor's_fate": {"TiN(100)": {"note": "These leave out its decomposition, which has no calculated rate.", "r²SCAN+rVV10": ["stays unless it decomposes", "stays unless it decomposes", "stays unless it decomposes"], "rev-vdW-DF2": ["stays unless it decomposes", "stays unless it decomposes", "stays unless it decomposes"], "optB88-vdW": ["stays unless it decomposes", "stays unless it decomposes", "stays unless it decomposes"]}, "Si₃N₄": {"r²SCAN+rVV10": ["reacts too slowly to stay", "reacts too slowly to stay", "reacts too slowly to stay"], "rev-vdW-DF2": ["reacts too slowly to stay", "reacts too slowly to stay", "reacts too slowly to stay"], "optB88-vdW": ["reacts too slowly to stay", "reacts too slowly to stay", "reacts too slowly to stay"], "HSE06-D3(BJ)": ["reacts too slowly to stay", "reacts too slowly to stay", "reacts too slowly to stay"], "ωB97M-V": ["reacts too slowly to stay", "reacts too slowly to stay", "reacts too slowly to stay"]}}, "log10_of_the_precursor's_uptake_on_TiN(100)_over_that_on_Si₃N₄": {"without the inhibitor": {"r²SCAN+rVV10": ["-2.7 to 3.0", "0.3 to 2.9", "0.5 to 2.4"], "rev-vdW-DF2": ["-2.8 to 1.5", "-2.0 to 1.3", "-1.4 to 1.1"], "optB88-vdW": ["-3.1 to 0.1", "-2.7 to 0.4", "-2.1 to 0.5"], "spread": [2.9, 3.0, 2.6]}}, "at_250_C": {"without the inhibitor": "By r²SCAN+rVV10, on TiN(100) the precursor is taken up by reacting (Y(MeCp)₃ → C₁₈H₂₀Y* + H*, by C–H scission, on the face's metal atoms), at about 10^1 s⁻¹, or at about 10^3 s⁻¹ if the product of another path (Y(MeCp)₃ → Y(MeCp)₂* + MeCp*), which can fall back, is used up at once. On TiN(100) that holds only if the H that it loses doesn't return. On Si₃N₄ the precursor is taken up by reacting (N–H* + Y(MeCp)₃ → N–Y(MeCp)₂* + MeCpH), at about 10^0 s⁻¹. Its calculated uptake is left undecided between the two by all 3 methods. It's over 1 s⁻¹ on both by r²SCAN+rVV10 and optB88-vdW."}}, "run_times": {"about": "Measured hours of all the calculations that this pair draws on, most of which other records share. A card is a GPU.", "programs": ["dft", "dft", "PET-MAD-S 1.6.0", "simple-dftd3 1.7"], "r²SCAN+rVV10": {"core_hours": 2254.38}, "rev-vdW-DF2": {"core_hours": 176.12}, "optB88-vdW": {"core_hours": 230.54}, "HSE06-D3(BJ)": {"core_hours": 6.44, "card_hours": 0.05}, "ωB97M-V": {"core_hours": 33.08, "card_hours": 0.08}, "searches, and other runs": {"core_hours": 773.87, "card_hours": 0.23}}}